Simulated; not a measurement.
{"material": "amorphous Si₇₄Zr₁₆B₁₀ oxide", "nominal_atomic_percent": {"B": 3.39, "O": 66.1, "Si": 25.08, "Zr": 5.42}, "how_its_cells_were_made": "The learned potential PET-MAD-S 1.6 cooled 6 melts of about 99 atoms (starting temperature 4300 to 4500 K) at 120 K/ps, with its pressure corrected to DFT's, to 45% of their starting temperature, and then to 300 K in a few ps. VASP, in r²SCAN+rVV10 without spin, then relaxed each glass's atoms and volume at 0 K. Springs kept the hot anions from pairing. So fast a quench leaves more disorder than a real glass has, and the composition may really crystallise or unmix.", "cell": "Number 2 of 6. One cell's values scatter about the glass's.", "atoms_in_the_cell": {"B": 2, "O": 65, "Si": 25, "Zr": 6}, "structure": {"method": "A learned potential's quench, last relaxed in r²SCAN+rVV10 by our DFT code.", "cubic_cell_side_angstrom": 11.417, "positions_angstrom": {"B": [[10.02, 0.34, 8.53], [2.53, 8.18, 3.58]], "O": [[2.78, 0.76, 1.63], [7.11, 9.64, 1.54], [6.76, 8.95, 10.42], [7.11, 1.78, 10.83], [1.61, 8.74, 4.43], [0.97, 6.79, 6.03], [1.23, 1.0, 10.89], [1.02, 6.7, 8.95], [3.87, 4.87, 5.1], [4.37, 5.09, 2.53], [3.72, 2.53, 10.82], [2.22, 3.45, 1.81], [0.13, 1.41, 1.76], [1.99, 4.15, 6.8], [9.22, 8.73, 0.38], [11.33, 3.94, 3.32], [3.83, 2.36, 6.1], [3.78, 9.37, 8.95], [6.77, 6.39, 3.08], [5.98, 8.9, 5.2], [11.32, 8.24, 1.88], [1.75, 11.04, 8.75], [11.23, 3.46, 0.13], [7.71, 0.85, 1.75], [5.17, 1.21, 1.24], [7.45, 6.95, 0.35], [2.01, 9.09, 6.99], [4.74, 4.87, 11.37], [11.06, 1.2, 8.8], [4.64, 1.79, 8.45], [10.07, 5.44, 10.24], [10.26, 5.51, 1.46], [9.4, 3.08, 1.96], [9.25, 8.21, 8.33], [10.9, 8.85, 6.16], [2.46, 8.49, 2.24], [3.55, 7.34, 4.01], [9.03, 5.2, 3.73], [10.23, 10.66, 7.78], [6.29, 3.34, 1.45], [3.89, 4.37, 8.97], [10.39, 4.61, 7.77], [1.56, 8.33, 11.16], [1.02, 5.77, 11.4], [5.81, 0.7, 6.15], [2.08, 2.3, 8.81], [3.24, 6.71, 10.24], [7.42, 10.94, 3.87], [1.95, 5.48, 3.41], [4.22, 10.27, 0.37], [2.09, 3.04, 4.38], [8.01, 7.08, 5.28], [8.02, 5.46, 8.67], [9.51, 10.29, 2.39], [4.53, 10.85, 3.07], [4.88, 7.58, 0.87], [0.97, 10.43, 1.13], [8.91, 3.18, 9.51], [6.63, 7.8, 7.42], [8.34, 9.48, 6.26], [3.61, 11.2, 6.95], [9.02, 7.76, 2.93], [8.77, 0.6, 9.03], [9.64, 1.39, 11.34], [5.56, 6.63, 9.59]], "Si": [[9.8, 8.74, 1.92], [1.25, 8.87, 1.26], [7.59, 8.58, 0.38], [1.18, 1.02, 9.28], [3.52, 5.74, 3.77], [1.51, 3.94, 3.17], [10.45, 2.3, 0.97], [6.69, 1.84, 0.99], [7.23, 8.3, 6.01], [4.5, 1.16, 6.95], [1.29, 0.57, 1.0], [7.96, 10.8, 2.37], [9.68, 9.27, 7.17], [2.96, 3.61, 5.64], [9.35, 4.64, 9.0], [9.96, 4.46, 2.67], [8.2, 6.62, 3.75], [1.63, 6.89, 10.41], [8.59, 1.75, 10.16], [4.41, 5.57, 9.94], [2.81, 10.14, 7.93], [3.59, 2.75, 9.25], [4.18, 11.33, 1.57], [10.99, 5.06, 0.08], [1.02, 8.4, 5.92]], "Zr": [[5.7, 10.75, 4.69], [4.64, 8.66, 10.63], [4.1, 3.27, 1.16], [7.54, 7.32, 9.03], [5.91, 6.03, 1.36], [0.71, 5.48, 7.42]]}}, "density": {"method": "The volume that VASP's r²SCAN+rVV10 gave after the learned potential's quench.", "known_error": "It was 4% from the measured density (root mean square) in 45 oxide glasses and dense films.", "g_per_cm3": 2.58}, "thermal_conductivity": {"method": "Calculated by the harmonic theory of Allen and Feldman, in r²SCAN+rVV10 without spin, by our plane-wave PAW DFT code. That relaxed the cell's atoms again at its volume, to 0.003 eV/Å, and found its force constants by perturbation theory, at 500 eV and Γ. They were interpolated to 4×4×4 wavevectors, with the long-ranged forces of the Born charges. A mode's diffusivity sums its couplings to the others by the heat flux, and we gave that sum's delta function a Gaussian's standard deviation of 1.5 meV, which is four spacings of the lower half of the modes. The modes have Bose–Einstein statistics, and the structure is frozen at every temperature. Anharmonicity, the long free paths of sound waves, any electrons' heat and a film's interfaces are left out.", "known_error": "It usually reads low, and it failed its check on films. For about 55 bulk oxide glasses at room temperature, it gave a median 0.8 of the measured value, and 0.65 to 1.1 for eight in ten. About a quarter of those were measured as diffusivities, which we multiplied by our own heat capacities. For 19 oxide and nitride films the median was 0.8 too, but that range was 0.5 to 1.6, and it predicted the changes between one laboratory's films no better than assuming none. In–Zn and In–Ga–Zn oxides read 0.45 to 0.75, and no oxide of Hf or Zr could be checked. Other temperatures are nearly unchecked, and the cold values can be much lower still, as Si₃N₄'s was at 100 K.", "cautions": ["Some of these results are doubtful; see the notes after them."], "at_300_k_w_per_m_k": 0.705, "along_x_y_and_z_at_300_k_w_per_m_k": [0.659, 0.774, 0.681], "by_temperature_w_per_m_k": {"100 K": 0.398, "150 K": 0.519, "200 K": 0.601, "250 K": 0.66, "300 K": 0.705, "400 K": 0.769, "500 K": 0.81, "600 K": 0.838}, "notes_on_the_results": {"cautions": ["In this cell, some interpolated modes away from Γ are imaginary, and are left out."]}}, "dielectric_response": {"method": "Perturbation theory in r²SCAN+rVV10 by our DFT code, on a shifted 2×2×2 mesh, with the ions' part from the harmonic modes at Γ. One soft mode can dominate that part in a cell.", "known_error": "These weren't themselves checked against measurements. In 356 oxide cells both constants were a median 2% above those of a method in VASP, whose static constant erred by about 25% against measured oxides. That one was 1.6 to 1.8 times too high for five of nine films with much La or Zr, and only 0.4 to 0.6 of the four highest measured constants, those of Nb₂O₅, SrTa₂O₆, LaLuO₃ and a bismuth borate.", "electronic_dielectric_constant": 2.39, "static_dielectric_constant": 5.6, "mean_born_charges_e": {"B": 2.28, "O": -1.73, "Si": 3.31, "Zr": 4.24}}, "run_times": ["r²SCAN+rVV10 relaxation, perturbation theory with a field and Allen–Feldman sums in our DFT code (98 atoms): 455 s on 16 vCPUs (AMD EPYC)."]}